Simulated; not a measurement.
{"formula": "PaBr4F", "space_group": "I4/m", "property": "effective masses", "method": {"name": "r²SCAN+rVV10 without spin–orbit coupling or phonons, as the bare bands' conductivity masses, averaged over each edge's carriers at 300 K", "program": "The DFT code and BoltzTraP2 26.3.1"}, "notes": ["A carrier's mass is the harmonic mean over directions.", "The distance to the next band is the least at one k-point, among the states within 0.1 eV of the edge.", "A density-of-states mass gives the effective density of states at 300 K, and can lie under the conductivity mass where a band isn't parabolic.", "Values are capped at 50 mₑ. A heavier mass is only rough, and the interpolation's noise can make it far too light.", "In reality an actinide's 5f bands are much changed by spin–orbit coupling and by correlation, which are left out, so the figures for any edge that is made of them are only a rough guide.", "Coordinates of k are in the reciprocal axes of the conventional cell.", "The remaining notes are on the crystal's structure and ground state.", "Few compounds of Pa have been made, so a missing competing phase is likelier than usual.", "Where empty 5f levels set the gap, that in r²SCAN+rVV10 can be far narrower than a hybrid functional's, and we haven't tested it against measurement.", "With spin–orbit coupling a gap in r²SCAN+rVV10 is usually too narrow, so it needn't be nearer the real one than the gap without."], "caution": "Some of these results are doubtful; see the notes after them.", "structure": {"cell": {"a": 9.303, "c": 4.502}, "sites": [["Pa", "2a", 0, 0, 0], ["Br", "8h", 0.0756, 0.2753, 0], ["F", "2b", 0, 0, 0.5]], "relaxed_in": "r²SCAN+rVV10", "starting_structure": "a calculated one from the Alexandria database"}, "values": {"electron_mass_mₑ": "over 50", "electron_masses_by_direction_mₑ": {"in the ab plane": "over 50", "along c": 34}, "electron_density_of_states_mass_mₑ": 32, "effective_density_of_conduction_states_at_300_K_per_cm3": 4.5e+21, "conduction_bottom_at": "zone-boundary point k = (0.5, 0, 0.5)", "distance_to_the_next_conduction_band_eV": 0.15, "hole_mass_mₑ": 4.3, "hole_masses_by_direction_mₑ": {"in the ab plane": 3.7, "along c": 6.5}, "hole_density_of_states_mass_mₑ": 7.7, "effective_density_of_valence_states_at_300_K_per_cm3": 5.4e+20, "valence_top_at": "near k = (0.05, 0.64, 0)", "distance_to_the_next_valence_band_eV": 0.25}, "ground_state": {"method": "r²SCAN+rVV10", "program": "dft", "energy_above_hull_meV_per_atom": 15, "magnetic_order": "none"}, "notes_on_the_results": {"notes": ["Electrons, whose edge lies at the zone-boundary point k = (0.5, 0, 0.5): 1600 mₑ in the ab plane and 33.7 along c, with a harmonic mean of 97. Their density-of-states mass, with all bands and valleys, is 31.7 mₑ. At the edge's own wavevector, the next band lies 0.15 eV higher. Among the states within 0.1 eV of the edge, that vertical distance is no smaller."], "on_the_method": {"known_error": "We have no test on bands as narrow as its electrons' and holes', whose masses depend strongly on the functional, and whose real carriers often hop as small polarons."}}, "run_times": {"this_property": ["r²SCAN+rVV10 single point with band energies, 3 runs (6 atoms, 45 k-points): from 5 s (bands at 1 k-point) to 11 s (bands at 100 k-points) on 4 vCPUs, summing to 22 s.", "r²SCAN+rVV10 single point with band energies, 3 runs (6 atoms, 45 k-points): from 9 s (bands at 250 k-points) to 10 s (bands at 320 k-points) on 16 vCPUs (Intel Xeon), summing to 28 s.", "BoltzTraP2, band interpolation and Boltzmann transport (6 atoms, 9 bands, 360 irreducible k-points): 6 s on 4 vCPUs (AMD EPYC).", "Together these used 9.3 vCPU-minutes."]}}